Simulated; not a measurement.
{"formula": "BaBiMgF7", "space_group": "P2_1/c", "property": "spin–orbit splittings at the band edges", "method": {"name": "r²SCAN with spin–orbit coupling", "program": "dft", "known_error": "In our tests on 11 semiconductors with no atom heavier than tellurium, r²SCAN's split-off energies were typically 5% under the measured ones (in Carrier and Wei, arXiv:cond-mat/0403409), while its gaps are usually too narrow, and its spin splittings have had only one test against measurement (Sakano et al., arXiv:1205.3005)."}, "notes": ["The bands, and so the gap, were made self-consistent with spin–orbit coupling, with no atom moved.", "The crystal has an inversion, which with time reversal keeps every level twofold, so no band's spins are split.", "Coordinates of k are in the reciprocal axes of the conventional cell.", "The remaining notes are on the crystal's structure and ground state.", "Without spin–orbit coupling, the gap in r²SCAN of a compound of Pb, Bi or Po can be far wider than the real one, as it is in PbTe and Bi₂Te₃.", "With spin–orbit coupling a gap in r²SCAN is usually too narrow, so it needn't be nearer the real one than the gap without."], "caution": "The crystal's structure or ground state is in some doubt; see the notes after the results.", "values": {"r²SCAN_gap_without_the_coupling_eV": 5.92, "r²SCAN_gap_with_the_coupling_eV": 4.97, "valence_top_at": "zone-boundary point k = (0.5, 0, 0)", "conduction_bottom_at": "near k = (0.38, 0.5, 0.46)", "valence_spin_splitting_meV": 0, "valence_spin_splitting_coefficient_α_eV_Å": 0, "conduction_spin_splitting_meV": 0, "conduction_spin_splitting_coefficient_α_eV_Å": 0}, "structure": {"cell": {"a": 5.595, "b": 10.859, "c": 9.663, "beta": 93.56}, "sites": [["Ba", "4e", 0.247, 0.155, 0.0262], ["Bi", "4e", 0.2745, 0.5785, 0.1382], ["Mg", "4e", 0.2067, 0.6483, 0.7937], ["F", "4e", 0.0037, 0.7096, 0.2268], ["F", "4e", 0.077, 0.1128, 0.5914], ["F", "4e", 0.0922, 0.551, 0.6383], ["F", "4e", 0.3178, 0.7292, 0.9707], ["F", "4e", 0.3535, 0.0016, 0.3845], ["F", "4e", 0.3948, 0.5198, 0.35], ["F", "4e", 0.478, 0.7492, 0.2254]], "relaxed_in": "r²SCAN", "starting_structure": "a calculated one from the Alexandria database"}, "ground_state": {"method": "r²SCAN", "program": "dft", "energy_above_hull_meV_per_atom": 43, "magnetic_order": "none"}, "notes_on_the_results": {"notes": ["Without the coupling, neither edge is a threefold level that lies clear of the other bands, so no split-off energy is given.", "The remaining notes are on the crystal's structure and ground state.", "The ground state's band edges weren't searched for again with spin–orbit coupling, so its gap with that may be too wide."]}, "run_times": {"this_property": ["r²SCAN+SOC single point with band energies (40 atoms, 20 k-points, with a search for the band edges over many further k-points): 47 s on 16 vCPUs (AMD EPYC)."]}}